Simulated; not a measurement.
{"material": "K₀.₅Ag₀.₅NbO₃/K₀.₅Ag₀.₅Ta₀.₅Nb₀.₅O₃ on SrTiO₃(001)", "family": "junctions of perovskite oxides", "design": {"substrate": "SrTiO3", "face": "001", "first": "K0.5Ag0.5NbO3", "second": "K0.5Ag0.5Ta0.5Nb0.5O3"}, "junction": "K₀.₅Ag₀.₅NbO₃/K₀.₅Ag₀.₅Ta₀.₅Nb₀.₅O₃ on SrTiO₃(001)", "structure": "perovskite", "substrate": "SrTiO₃", "face": "(001)", "method": {"program": "dft", "version": "0.2.0 for most permittivities and relaxations of superlattices", "settings": "PAW at 520 eV. Each layer is relaxed in r²SCAN as a strained bulk crystal. Its band edges are those of a dielectric-dependent hybrid, which is PBE0 with its share of exact exchange set once to the inverse of the layer's electronic permittivity in r²SCAN. r²SCAN adds the shifts from a finer k-mesh and from spin–orbit coupling. The potentials at the atoms of an r²SCAN superlattice line up the two layers, whose middles are held while the interfaces relax, and the barriers are the mean of its two interfaces'."}, "check_against_measurements": {"summary": "The barrier for holes was compared with five measured junctions (Schafranek et al., 2011; Treske et al., 2015; Baniecki et al., 2017; Kim et al., 2019; Hoffmann et al., 2026), which are too few for a verdict. Two of the five are photoemission values that their authors think 0.3 and 0.4 eV too small, and two more junctions were left out since laboratories disagree. Its mean error was 0.58 eV in a value, more than the measured values' mean size of 0.34 eV, and 0.43 eV in a change between two junctions, which beats predicting no change (0.73 eV) only through one of the five. Two barriers calculated as 1.1 eV were measured as 0.16 and 0.30 eV, and one calculated as −0.54 eV as 0.15 eV. HSE06, which hadn't been chosen beforehand, did better on the same five, with 0.37 eV in a value and 0.16 eV in a change. The barrier for electrons did worse than predicting no change, with a mean error of 1.2 eV on six junctions, whose values were derived from valence offsets and gaps, or from tunnelling fits that their authors call underestimates (Kim et al., 2017 and 2019; Cho et al., 2021). Alloys and the gaps are unchecked.", "properties": {"barrier for holes": {"bar": "missed, with too few cases, an error in a change of 0.43 eV, against a bar of 0.35 and 0.73 for predicting no change, and an error in a value of 0.58 eV, against a bar of 0.17", "least_change_taken_as_resolved": "0.75 eV"}}, "failed": {"barrier for electrons": "an error in a change of 0.83 eV, against a bar of 0.13 and 0.27 for predicting no change"}}, "warnings": "An alloy is one small ordered cell, the interfaces are undoped, and the atoms don't vibrate. Whether a layer could be grown, or would relax its strain, separate or take another structure, is untested. Each bulk layer keeps a centre of inversion, so a ferroelectric is calculated unpolarised. The superlattice's free planes can polarise. In five junctions with a titanate, barring their moves in the plane changed the r²SCAN line-up by up to 0.05 eV. Relaxed in the DFT code's r²SCAN, eleven alloys' lattice constants lay from 0.1% below to 0.8% above the interpolated ones, so an alloy's strains can be out by that much. Two B cations in equal amounts are in rock-salt order, whose gap may be far from a random alloy's. The layers share an AO plane at one interface and a BO₂ plane at the other, and the barriers are the mean of the two. Those planes leave no charge even where the cations' valences differ, so any electron gas is left out.", "definitions": "The barrier for electrons is the second layer's conduction edge less the first's, and that for holes is the first's valence edge less the second's. Of the four methods, the last is the result, and the only one that the check against measurements speaks of. The substrate only sets the lattice in the plane. Strain is positive under tension, against a lattice that in an alloy is interpolated linearly between calculated ones.", "barriers_from_the_first_layer_into_the_second_eV": {"r²SCAN": {"electrons": 0.3, "holes": 0.019}, "HSE06": {"electrons": 0.342, "holes": 0.02}, "dielectric-dependent hybrid": {"electrons": 0.364, "holes": 0.095}, "that hybrid with spin–orbit coupling": {"electrons": 0.313, "holes": 0.098}}, "calculated_alignment": "between straddling and staggered, as one barrier is under 0.1 eV", "layers": [{"material": "K₀.₅Ag₀.₅NbO₃", "is_an_ordered_model_of_an_alloy": true, "strains_along_the_cell_vectors_in_the_plane_percent": [-1.41, -1.41], "principal_strains_in_the_plane_percent": [-1.41, -1.41], "strain_along_the_growth_percent": 0.94, "mean_bonds_A": {"Nb–O": 1.982}, "mean_B_O_B_angles_degrees": {"in the plane": 165.8, "across the plane": 168.6}, "electronic_permittivity_r2scan": 6.3, "share_of_exact_exchange": 0.159, "orbitals_of_the_edges_r2scan": {"valence": {"O 2p": 0.47, "Ag 4d": 0.529}, "conduction": {"Nb 4d": 1.0}}, "gap_eV": {"r²SCAN": 1.689, "HSE06": 2.682, "dielectric-dependent hybrid": 2.632, "that hybrid with spin–orbit coupling": 2.588}, "structure_before_relaxing_A": {"symbols": ["O", "O", "O", "O", "O", "O", "O", "O", "O", "O", "O", "O", "Nb", "Nb", "Nb", "Nb", "K", "Ag", "K", "Ag"], "cell": [[5.524, 0.0, 0.0], [0.0, 5.524, 0.0], [0.0, 0.0, 7.991801]], "positions": [[1.2429, 1.5191, -0.199791], [4.0049, 1.2429, 0.199791], [1.5191, 4.2811, -0.199791], [4.2811, 4.0049, 0.199791], [0.276206, 0.0, 1.99795], [2.485794, 2.762, 1.99795], [1.2429, 1.5191, 4.195691], [4.0049, 1.2429, 3.796109], [1.5191, 4.2811, 4.195691], [4.2811, 4.0049, 3.796109], [-0.276206, 0.0, 5.99385], [3.038206, 2.762, 5.99385], [0.0, 0.0, 0.0], [2.762, 2.762, 0.0], [0.0, 0.0, 3.9959], [2.762, 2.762, 3.9959], [2.762, 0.0, 1.99795], [0.0, 2.762, 1.99795], [2.762, 0.0, 5.99385], [0.0, 2.762, 5.99385]]}, "structure_after_relaxing_A": {"symbols": ["O", "O", "O", "O", "O", "O", "O", "O", "O", "O", "O", "O", "Nb", "Nb", "Nb", "Nb", "K", "Ag", "K", "Ag"], "cell": [[5.524, 0.0, 0.0], [0.0, 5.524, 0.0], [0.0, 0.0, 7.998595]], "positions": [[1.240899, 1.521101, 7.789851], [4.001906, 1.239904, -8e-06], [1.522094, 4.284096, 7.998603], [4.283101, 4.002899, 0.208744], [0.102548, 0.170794, 1.999649], [2.591275, 2.6594, 1.999649], [1.240899, 1.521101, 4.208041], [4.001906, 1.239904, 3.999306], [1.522094, 4.284096, 3.999289], [4.283101, 4.002899, 3.790554], [5.421452, -0.170794, 5.998946], [2.932725, 2.8646, 5.998946], [-0.0, -0.0, 0.0], [2.762, 2.762, 0.0], [-0.0, -0.0, 3.999297], [2.762, 2.762, 3.999297], [2.789783, -0.027762, 1.999649], [0.019536, 2.742438, 1.999649], [2.734217, 0.027762, 5.998946], [-0.019536, 2.781562, 5.998946]]}}, {"material": "K₀.₅Ag₀.₅Ta₀.₅Nb₀.₅O₃", "is_an_ordered_model_of_an_alloy": true, "strains_along_the_cell_vectors_in_the_plane_percent": [-1.37, -1.37], "principal_strains_in_the_plane_percent": [-1.37, -1.37], "strain_along_the_growth_percent": 0.91, "mean_bonds_A": {"Ta–O": 1.979, "Nb–O": 1.981}, "mean_B_O_B_angles_degrees": {"in the plane": 166.7, "across the plane": 169.4}, "electronic_permittivity_r2scan": 5.8, "share_of_exact_exchange": 0.172, "orbitals_of_the_edges_r2scan": {"valence": {"O 2p": 0.474, "Ag 4d": 0.525}, "conduction": {"Ta 5d": 0.423, "Nb 4d": 0.57}}, "gap_eV": {"r²SCAN": 2.008, "HSE06": 3.044, "dielectric-dependent hybrid": 3.091, "that hybrid with spin–orbit coupling": 2.999}, "structure_before_relaxing_A": {"symbols": ["O", "O", "O", "O", "O", "O", "O", "O", "O", "O", "O", "O", "Ta", "Nb", "Nb", "Ta", "K", "Ag", "K", "Ag"], "cell": [[5.524, 0.0, 0.0], [0.0, 5.524, 0.0], [0.0, 0.0, 7.987064]], "positions": [[1.2429, 1.5191, -0.199677], [4.0049, 1.2429, 0.199677], [1.5191, 4.2811, -0.199677], [4.2811, 4.0049, 0.199677], [0.2762, 0.0, 1.996766], [2.4858, 2.762, 1.996766], [1.2429, 1.5191, 4.193209], [4.0049, 1.2429, 3.793855], [1.5191, 4.2811, 4.193209], [4.2811, 4.0049, 3.793855], [-0.2762, 0.0, 5.990298], [3.0382, 2.762, 5.990298], [0.0, 0.0, 0.0], [2.762, 2.762, 0.0], [0.0, 0.0, 3.993532], [2.762, 2.762, 3.993532], [2.762, 0.0, 1.996766], [0.0, 2.762, 1.996766], [2.762, 0.0, 5.990298], [0.0, 2.762, 5.990298]]}, "structure_after_relaxing_A": {"symbols": ["O", "O", "O", "O", "O", "O", "O", "O", "O", "O", "O", "O", "Ta", "Nb", "Nb", "Ta", "K", "Ag", "K", "Ag"], "cell": [[5.524, 0.0, 0.0], [0.0, 5.524, 0.0], [-0.000542, -0.000283, 7.992962]], "positions": [[1.249363, 1.51161, 7.799511], [4.008679, 1.248463, -0.00014], [1.514779, 4.275254, 7.993102], [4.274095, 4.012107, 0.193451], [0.096251, 0.157596, 1.993934], [2.603864, 2.665817, 2.002553], [1.24987, 1.511929, 4.189917], [4.01022, 1.246571, 3.995881], [1.513237, 4.277146, 3.997081], [4.273588, 4.011788, 3.803045], [5.427207, -0.157879, 5.999028], [2.919594, 2.8579, 5.99041], [0.0, 0.0, -0.0], [2.762, 2.762, -0.0], [-0.000271, -0.000142, 3.996481], [2.761729, 2.761858, 3.996481], [2.786688, -0.024942, 1.998244], [0.017092, 2.744739, 1.998251], [2.73677, 0.024659, 5.994718], [-0.017635, 2.778978, 5.994712]]}}], "superlattice": {"thicknesses_A": {"K₀.₅Ag₀.₅NbO₃": 22.0, "K₀.₅Ag₀.₅Ta₀.₅Nb₀.₅O₃": 26.0}, "atoms_held": [1, 3, 6, 8, 11, 14, 17, 20, 23, 26, 29, 31, 34, 36, 39, 42, 45, 48, 51, 53, 56, 59, 63, 66, 70, 73, 76, 79, 82, 85, 89, 92, 95, 98, 102, 105, 108, 111, 115, 118], "structure_before_relaxing_A": {"symbols": ["O", "O", "O", "O", "O", "O", "O", "O", "O", "O", "O", "O", "O", "O", "O", "O", "O", "O", "O", "O", "O", "O", "O", "O", "O", "O", "O", "O", "O", "O", "O", "O", "O", "Nb", "Nb", "Nb", "Nb", "Nb", "Nb", "Nb", "Nb", "Nb", "Nb", "Nb", "K", "K", "K", "Ag", "Ag", "Ag", "K", "K", "Ag", "Ag", "Ag", "O", "O", "O", "O", "O", "O", "O", "O", "O", "O", "O", "O", "O", "O", "O", "O", "O", "O", "O", "O", "O", "O", "O", "O", "O", "O", "O", "O", "O", "O", "O", "O", "O", "O", "O", "O", "O", "O", "O", "Ta", "Ta", "Ta", "Nb", "Nb", "Nb", "Nb", "Nb", "Nb", "Nb", "Ta", "Ta", "Ta", "K", "K", "K", "Ag", "Ag", "Ag", "K", "K", "K", "K", "Ag", "Ag", "Ag"], "cell": [[5.524, 0.0, 0.0], [0.0, 5.524, 0.0], [-0.001761, -0.00092, 47.973263]], "positions": [[1.239138, 1.520181, 47.764519], [1.240899, 1.521101, 7.789851], [1.240899, 1.521101, 15.788446], [4.001906, 1.239904, 7.998587], [4.001906, 1.239904, 15.997182], [1.522094, 4.284096, 8e-06], [1.522094, 4.284096, 7.998603], [1.522094, 4.284096, 15.997198], [4.283101, 4.002899, 8.207339], [4.283101, 4.002899, 16.205934], [0.102548, 0.170794, 1.999649], [0.102548, 0.170794, 9.998244], [0.102548, 0.170794, 17.996839], [2.591275, 2.6594, 1.999649], [2.591275, 2.6594, 9.998244], [2.591275, 2.6594, 17.996839], [1.240899, 1.521101, 4.208041], [1.240899, 1.521101, 12.206636], [1.240899, 1.521101, 20.205231], [4.001906, 1.239904, 3.999306], [4.001906, 1.239904, 11.997901], [4.001906, 1.239904, 19.996496], [1.522094, 4.284096, 3.999289], [1.522094, 4.284096, 11.997884], [1.522094, 4.284096, 19.996479], [4.283101, 4.002899, 3.790554], [4.283101, 4.002899, 11.789149], [4.283101, 4.002899, 19.787744], [5.421452, 5.353206, 5.998946], [5.421452, 5.353206, 13.997541], [2.932725, 2.8646, 5.998946], [2.932725, 2.8646, 13.997541], [2.932725, 2.8646, 21.996136], [-0.0, 0.0, 0.0], [-0.0, 0.0, 7.998595], [-0.0, 0.0, 15.99719], [2.762, 2.762, 7.998595], [2.762, 2.762, 15.99719], [-0.0, 0.0, 3.999297], [-0.0, 0.0, 11.997892], [-0.0, 0.0, 19.996487], [2.762, 2.762, 3.999297], [2.762, 2.762, 11.997892], [2.762, 2.762, 19.996487], [2.789783, 5.496238, 1.999649], [2.789783, 5.496238, 9.998244], [2.789783, 5.496238, 17.996839], [0.019536, 2.742438, 1.999649], [0.019536, 2.742438, 9.998244], [0.019536, 2.742438, 17.996839], [2.734217, 0.027762, 5.998946], [2.734217, 0.027762, 13.997541], [5.504464, 2.781562, 5.998946], [5.504464, 2.781562, 13.997541], [5.504464, 2.781562, 21.996136], [1.24977, 1.511822, 23.800926], [1.249228, 1.511539, 31.793888], [1.248686, 1.511256, 39.78685], [4.008544, 1.248392, 23.994237], [4.008002, 1.248109, 31.987199], [4.00746, 1.247826, 39.980161], [4.006918, 1.247543, 47.973123], [1.515186, 4.275466, 23.994517], [1.514644, 4.275183, 31.987479], [1.514102, 4.2749, 39.980441], [4.27396, 4.012036, 24.187828], [4.273418, 4.011753, 32.18079], [4.272876, 4.01147, 40.173752], [4.274095, 4.012107, 0.193451], [0.096116, 0.157525, 25.988311], [0.095574, 0.157242, 33.981273], [0.095032, 0.156959, 41.974235], [2.603729, 2.665746, 25.99693], [2.603187, 2.665463, 33.989892], [2.602645, 2.66518, 41.982854], [1.249735, 1.511858, 28.184294], [1.249193, 1.511575, 36.177256], [1.248651, 1.511292, 44.170218], [4.010085, 1.2465, 27.990258], [4.009543, 1.246217, 35.98322], [4.009001, 1.245934, 43.976182], [1.513102, 4.277075, 27.991458], [1.51256, 4.276792, 35.98442], [1.512018, 4.276509, 43.977382], [4.273453, 4.011717, 27.797422], [4.272911, 4.011434, 35.790384], [4.272369, 4.011151, 43.783346], [5.427614, 5.366333, 22.000443], [5.427072, 5.36605, 29.993405], [5.42653, 5.365767, 37.986367], [5.425988, 5.365484, 45.979329], [2.919459, 2.857829, 29.984787], [2.918917, 2.857546, 37.977749], [2.918375, 2.857263, 45.970711], [-0.000135, -7.1e-05, 23.994377], [-0.000677, -0.000354, 31.987339], [-0.001219, -0.000637, 39.980301], [2.761865, 2.761929, 23.994377], [2.761323, 2.761646, 31.987339], [2.760781, 2.761363, 39.980301], [2.762, 2.762, -0.0], [-0.000406, -0.000213, 27.990858], [-0.000948, -0.000496, 35.98382], [-0.00149, -0.000779, 43.976782], [2.761594, 2.761787, 27.990858], [2.761052, 2.761504, 35.98382], [2.76051, 2.761221, 43.976782], [2.786553, 5.498987, 25.992621], [2.786011, 5.498704, 33.985583], [2.785469, 5.498421, 41.978545], [0.016957, 2.744668, 25.992628], [0.016415, 2.744385, 33.98559], [0.015873, 2.744102, 41.978552], [2.737177, 0.024871, 21.996133], [2.736635, 0.024588, 29.989095], [2.736093, 0.024305, 37.982057], [2.735551, 0.024022, 45.975019], [5.50623, 2.778907, 29.989089], [5.505688, 2.778624, 37.982051], [5.505146, 2.778341, 45.975013]]}, "structure_after_relaxing_A": {"symbols": ["O", "O", "O", "O", "O", "O", "O", "O", "O", "O", "O", "O", "O", "O", "O", "O", "O", "O", "O", "O", "O", "O", "O", "O", "O", "O", "O", "O", "O", "O", "O", "O", "O", "Nb", "Nb", "Nb", "Nb", "Nb", "Nb", "Nb", "Nb", "Nb", "Nb", "Nb", "K", "K", "K", "Ag", "Ag", "Ag", "K", "K", "Ag", "Ag", "Ag", "O", "O", "O", "O", "O", "O", "O", "O", "O", "O", "O", "O", "O", "O", "O", "O", "O", "O", "O", "O", "O", "O", "O", "O", "O", "O", "O", "O", "O", "O", "O", "O", "O", "O", "O", "O", "O", "O", "O", "Ta", "Ta", "Ta", "Nb", "Nb", "Nb", "Nb", "Nb", "Nb", "Nb", "Ta", "Ta", "Ta", "K", "K", "K", "Ag", "Ag", "Ag", "K", "K", "K", "K", "Ag", "Ag", "Ag"], "cell": [[5.524, 0.0, 0.0], [0.0, 5.524, 0.0], [-0.001761, -0.00092, 47.973263]], "positions": [[1.238923, 1.52069, 47.766983], [1.240899, 1.521101, 7.789851], [1.240936, 1.520716, 15.788071], [4.001906, 1.239904, 7.998587], [4.001879, 1.239731, 15.99728], [1.523809, 4.284441, 0.002703], [1.522094, 4.284096, 7.998603], [1.521887, 4.283978, 15.997062], [4.283101, 4.002899, 8.207339], [4.282804, 4.003075, 16.206325], [0.102811, 0.169943, 2.000763], [0.102548, 0.170794, 9.998244], [0.10243, 0.170276, 17.997381], [2.591859, 2.658706, 1.99963], [2.591275, 2.6594, 9.998244], [2.591319, 2.659438, 17.996312], [1.242148, 1.519989, 4.209132], [1.240899, 1.521101, 12.206636], [1.242754, 1.519213, 20.202495], [4.002713, 1.240175, 4.000235], [4.001906, 1.239904, 11.997901], [4.003589, 1.241293, 19.995258], [1.521929, 4.28298, 4.000067], [1.522094, 4.284096, 11.997884], [1.520016, 4.282705, 19.995832], [4.282703, 4.002993, 3.790073], [4.283101, 4.002899, 11.789149], [4.281581, 4.005008, 19.789838], [5.421076, 5.352546, 5.99918], [5.421452, 5.353206, 13.997541], [2.933449, 2.86503, 5.999246], [2.932725, 2.8646, 13.997541], [2.928744, 2.862662, 21.993968], [0.001616, -0.002468, -8.2e-05], [0.0, 0.0, 7.998595], [-8.4e-05, -0.000129, 15.997098], [2.762, 2.762, 7.998595], [2.761874, 2.761837, 15.997137], [0.00034, -0.000423, 3.999388], [0.0, -0.0, 11.997892], [0.000132, -7e-05, 19.996077], [2.762362, 2.761632, 4.00005], [2.762, 2.762, 11.997892], [2.761579, 2.761466, 19.996511], [2.791037, 5.495077, 2.00125], [2.789783, 5.496238, 9.998244], [2.789611, 5.49565, 17.996832], [0.019061, 2.741842, 2.002227], [0.019536, 2.742438, 9.998244], [0.018346, 2.74268, 17.996151], [2.734262, 0.027739, 5.999241], [2.734217, 0.027762, 13.997541], [5.504896, 2.781173, 5.999467], [5.504464, 2.781562, 13.997541], [5.503665, 2.779306, 21.989914], [1.247814, 1.513418, 23.793206], [1.249228, 1.511539, 31.793888], [1.248892, 1.51109, 39.784231], [4.006765, 1.245966, 23.993219], [4.008002, 1.248109, 31.987199], [4.007607, 1.24806, 39.980214], [4.000274, 1.239127, 47.97541], [1.516789, 4.277052, 23.993314], [1.514644, 4.275183, 31.987479], [1.513854, 4.274414, 39.980899], [4.27603, 4.010228, 24.194407], [4.273418, 4.011753, 32.18079], [4.272465, 4.011726, 40.175885], [4.282656, 4.00275, 0.207001], [0.097796, 0.160436, 25.987411], [0.095574, 0.157242, 33.981273], [0.097373, 0.160078, 41.973617], [2.600155, 2.663366, 25.997203], [2.603187, 2.665463, 33.989892], [2.599924, 2.662431, 41.983552], [1.249363, 1.5115, 28.187088], [1.249193, 1.511575, 36.177256], [1.249119, 1.510655, 44.177263], [4.009914, 1.246528, 27.989882], [4.009543, 1.246217, 35.98322], [4.009612, 1.244482, 43.977801], [1.512236, 4.2768, 27.991168], [1.51256, 4.276792, 35.98442], [1.513554, 4.275878, 43.978057], [4.272731, 4.011947, 27.794687], [4.272911, 4.011434, 35.790384], [4.273828, 4.009281, 43.776329], [5.42355, 5.358876, 21.998393], [5.42623, 5.365303, 29.993233], [5.42653, 5.365767, 37.986367], [5.422849, 5.355343, 45.977065], [2.920077, 2.858393, 29.98467], [2.918917, 2.857546, 37.977749], [2.926574, 2.860463, 45.971906], [-0.000566, -0.000717, 23.993999], [-0.000677, -0.000354, 31.987339], [-0.001071, -0.000535, 39.979995], [2.761817, 2.761842, 23.994032], [2.761323, 2.761646, 31.987339], [2.760577, 2.761072, 39.980464], [2.762438, 2.759114, 0.001624], [-0.000812, -0.000169, 27.990536], [-0.000948, -0.000496, 35.98382], [-0.000612, -0.002, 43.975774], [2.760927, 2.761562, 27.9906], [2.761052, 2.761504, 35.98382], [2.76168, 2.760217, 43.977185], [2.786453, 5.498043, 25.992444], [2.786011, 5.498704, 33.985583], [2.786203, 5.49762, 41.978565], [0.016423, 2.743408, 25.991349], [0.016415, 2.744385, 33.98559], [0.015765, 2.744361, 41.979329], [2.735536, 0.026876, 21.992803], [2.736464, 0.024573, 29.988938], [2.736093, 0.024305, 37.982057], [2.735483, 0.024048, 45.977268], [5.50621, 2.77896, 29.988396], [5.505688, 2.778624, 37.982051], [5.505733, 2.779668, 45.979007]]}}, "run_times": ["r²SCAN relaxation of a strained layer in the DFT code, 4 runs (20 atoms): 23 to 121 s each on 16 vCPUs (AMD EPYC, Intel Xeon).", "r²SCAN bands and permittivity of a strained layer in the DFT code, 2 runs (20 atoms): 45 to 167 s each on 16 vCPUs (AMD EPYC, Intel Xeon).", "r²SCAN, HSE06, dielectric-dependent hybrid and spin–orbit levels of a strained layer in the DFT code, 2 runs (20 atoms): 90 to 286 s each on 16 vCPUs (AMD EPYC, Intel Xeon).", "r²SCAN relaxation of the superlattice (120 atoms): 159 s on 16 vCPUs (Intel Xeon)."]}